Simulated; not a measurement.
{"formula": "Bi6Cu3S10I", "space_group": "Pnma", "property": "relaxed structure and ground state", "method": {"name": "vdW-DF2", "program": "VASP 6.6.1", "in_general": "The crystal is relaxed with density functional theory in VASP, a plane-wave PAW code, using vdW-DF2, a nonlocal van der Waals functional, with spin. DFT starts from a learned potential's guess (PET-MAD or PET-OMat) where that lies near the starting structure, and from the starting structure too where the guess goes far. A few collinear magnetic orders are tried wherever a moment survives, and the relaxation keeps the starting symmetry unless such an order lowers it. All this is at 0 K, for perfectly ordered crystals, without zero-point energy, spin–orbit coupling or a Hubbard U. VASP gives the energies, forces and stresses, and our own optimiser moves the atoms and the cell, with the stress corrected for the finite cutoff.", "caveats": ["Spin–orbit coupling, which is left out, may narrow or close this gap. In our tests on 266 insulators with bismuth, pooled over methods from PBE and r²SCAN to hybrids and G₀W₀, it took 0.45 eV off the gap in the median, and up to 1.7."]}, "structure": {"cell": {"a": 19.163, "b": 4.245, "c": 27.661}, "sites": [["Bi", "4c", 0.0131, 0.25, 0.1389], ["Bi", "4c", 0.1535, 0.25, 0.7518], ["Bi", "4c", 0.2346, 0.25, 0.3489], ["Bi", "4c", 0.3413, 0.25, 0.0727], ["Bi", "4c", 0.4036, 0.25, 0.5137], ["Bi", "4c", 0.4552, 0.25, 0.9366], ["Cu", "4c", -0.0008, 0.25, 0.3073], ["Cu", "4c", 0.3059, 0.25, 0.65], ["Cu", "4c", 0.4062, 0.25, 0.7648], ["S", "4c", 0.0292, 0.25, 0.9443], ["S", "4c", 0.0802, 0.25, 0.5122], ["S", "4c", 0.1318, 0.25, 0.0776], ["S", "4c", 0.1589, 0.25, 0.8479], ["S", "4c", 0.1932, 0.25, 0.6342], ["S", "4c", 0.2409, 0.25, 0.2534], ["S", "4c", 0.3717, 0.25, 0.8411], ["S", "4c", 0.4119, 0.25, 0.6829], ["S", "4c", 0.4489, 0.25, 0.2636], ["S", "4c", 0.4787, 0.25, 0.1135], ["I", "4c", 0.2527, 0.25, 0.968]], "relaxed_in": "vdW-DF2", "starting_structure": "a measured one from the Crystallography Open Database", "before_relaxation": {"space_group": "Pnma", "cell": {"a": 17.476, "b": 4.008, "c": 27.391}, "sites": [["Bi", "4c", 0.0088, 0.25, 0.1457], ["Bi", "4c", 0.136, 0.25, 0.7421], ["Bi", "4c", 0.2433, 0.25, 0.345], ["Bi", "4c", 0.336, 0.25, 0.0738], ["Bi", "4c", 0.3998, 0.25, 0.5067], ["Bi", "4c", 0.4566, 0.25, 0.9375], ["Cu", "4c", 0.0509, 0.25, 0.3115], ["Cu", "4c", 0.3174, 0.25, 0.6191], ["Cu", "4c", 0.3503, 0.25, 0.7523], ["S", "4c", 0.0297, 0.25, 0.9464], ["S", "4c", 0.0836, 0.25, 0.5116], ["S", "4c", 0.1372, 0.25, 0.0764], ["S", "4c", 0.1425, 0.25, 0.8371], ["S", "4c", 0.1929, 0.25, 0.635], ["S", "4c", 0.24, 0.25, 0.2498], ["S", "4c", 0.3757, 0.25, 0.834], ["S", "4c", 0.4068, 0.25, 0.679], ["S", "4c", 0.4705, 0.25, 0.2522], ["S", "4c", 0.4746, 0.25, 0.1147], ["I", "4c", 0.2506, 0.25, 0.9546]]}}, "values": {"volume_Å3_per_atom": 28.13, "density_g_per_cm3": 5.58, "formation_energy_eV_per_atom": -0.39, "band_gap_eV": 0.91, "least_direct_gap_eV": 0.91, "magnetic_order": "none"}, "measured": ["The calculation began from the structure of COD 1561613 (Liang et al., Journal of Solid State Chemistry, 2015, doi:10.1016/j.jssc.2015.09.030)."], "notes_on_the_results": {"notes": ["Relaxed Bi₆Cu₃S₁₀I: space group Pnma, 80 atoms in the primitive cell, 28.13 Å³ per atom, 5.58 g/cm³", "Neighbours: Bi1 has 6 S (3 at 2.84, 1 at 2.97 and 2 at 3.23 Å). Bi2 has 6 S (5 at 2.66 to 2.93 and 1 at 3.34 Å). Bi3 has 5 S (1 at 2.65, 2 at 2.94 and 2 at 2.95 Å) and 2 I at 3.93 Å. Bi4 has 5 S (2 at 2.80, 1 at 2.86 and 2 at 3.09 Å) and 1 I at 3.36 Å [BiS₅I octahedron, uneven bonds, angles 77 to 114°]. Bi5 has 5 S (1 at 2.67, 2 at 2.85 and 2 at 3.14 Å) and 2 I at 3.88 Å. Bi6 has 6 S at 2.78 to 3.09 Å and 1 I at 3.98 Å. Cu1 and Cu3 have 2 S at 2.18 to 2.27 Å (144 to 165° apart). Cu2 has 4 S (1 at 2.20, 1 at 2.23 and 2 at 3.15 Å, the nearest two 167° apart) [CuS₄, with angles of 85, 104 and 167°; 2 more S at 3.67 Å]. S1 has 5 Bi (1 at 2.67, 2 at 3.14 and 2 at 3.23 Å). S2 has 5 Bi (1 at 2.78, 2 at 3.06 and 2 at 3.09 Å). S3 has 3 Bi (1 at 2.84 and 2 at 2.85 Å) and 2 Cu at 3.15 Å. S4 and S6 have 3 Bi at 2.65 to 2.94 Å. S5 has 1 Cu at 2.20 Å and 3 Bi (2 at 2.80 and 1 at 3.34 Å). S7, S9 and S10 have 1 Cu at 2.18 to 2.23 Å and 3 Bi at 2.83 to 3.09 Å. S8 has 2 Cu at 2.23 and 2.27 Å (111° apart) and 2 Bi at 2.84 Å. I has 6 Bi (1 at 3.36 and 5 at 3.88 to 3.98 Å). The shortest Cu–Cu distance is 3.03 Å and Bi–Cu 3.97 Å.", "DFT ends in this structure from the starting structure.", "Formation energy: −0.390 eV per atom, from rhombohedral Bi (space group R-3m), fcc Cu (space group Fm-3m), orthorhombic S₈ (space group Fddd) and solid I₂ (space group Cmce).", "Magnetism: no moments survive from a start with parallel spins.", "Band gap (vdW-DF2): 0.91 eV, direct, at Γ. The valence bands are as high at the zone-boundary point k = (0, 0, 0.5), to within 0.01 eV. Spin–orbit coupling, which is left out, may narrow or close this gap. In our tests on 266 insulators with bismuth, pooled over methods from PBE and r²SCAN to hybrids and G₀W₀, it took 0.45 eV off the gap in the median, and up to 1.7. Here k is in the reciprocal axes of the conventional cell."]}, "run_times": {"this_calculation": ["The learned potential PET-MAD, first guess at the structure, which DFT may not use (80 atoms): 14 s on 4 vCPUs (AMD EPYC).", "VASP, vdW-DF2 single point, 4 runs (80 atoms): from 28 min (6 k-points, spin-polarised, light settings) to 87 min (32 k-points) on 32 vCPUs, summing to 3.9 h.", "The learned potential PET-OMat, finite-difference Hessian to precondition DFT's relaxation, 5 runs (80 atoms): 17 to 34 s each on 4 vCPUs, summing to 2.1 min.", "VASP, vdW-DF2 relaxation, unfinished (80 atoms, 8 k-points): 10 h on 32 vCPUs (AMD EPYC).", "VASP, vdW-DF2 relaxation, 4 runs (80 atoms): from 53 min (5 k-points, 3 steps) to 6.5 h (6 k-points, 22 steps) on 32 vCPUs, summing to 11 h.", "VASP, vdW-DF2 single point with band energies (80 atoms, 12 k-points, bands at 89 k-points): 3.7 h on 32 vCPUs (AMD EPYC).", "Together these used 917 vCPU-hours."]}}